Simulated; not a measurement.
{"formula": "Sc3ZrSn2", "space_group": "Cmmm", "property": "plasma frequency and Fermi velocity", "method": {"name": "r²SCAN", "program": "The DFT code and BoltzTraP2 26.3.1", "known_error": "In our tests on 28 metals, its plasma frequencies missed the measured ones by 13% in the median and were mostly too high, most of all in the magnets Fe and FeSn, at 1.7 and 2.6 times the measured."}, "notes": ["BoltzTraP2 interpolated the bands from 1734 irreducible k-points. The sums over the Fermi surface are at 300 K, without spin–orbit coupling. The plasma frequency is Drude's, unscreened. All electrons are taken to have one mean free path λ, which isn't calculated. Correlations that make electrons heavier are left out.", "These are the figures of the magnetic order that is given, and can change much with that order.", "The remaining notes are on the crystal's structure and ground state.", "r²SCAN can give a metal moments that are too large, or that the real one lacks, and can choose the wrong order."], "structure": {"cell": {"a": 4.566, "b": 14.828, "c": 4.057}, "sites": [["Sc", "2a", 0, 0, 0], ["Sc", "4i", 0, 0.3257, 0], ["Zr", "2c", 0.5, 0, 0.5], ["Sn", "4j", 0, 0.1498, 0.5]], "relaxed_in": "r²SCAN", "starting_structure": "a calculated one from the Alexandria database"}, "values": {"plasma_frequency_eV": 2.62, "rms_fermi_velocity_1e5_m_per_s": 3.27, "resistivity_times_mean_free_path_1e-16_ohm_m2": 25.1, "lowest_plasma_frequency_eV": 1.98, "highest_plasma_frequency_eV": 3.05, "resistivity_times_mean_free_path_along_best_axis_1e-16_ohm_m2": 19.9, "resistivity_times_mean_free_path_along_worst_axis_1e-16_ohm_m2": 38.2, "spin_polarisation_of_current_percent": 14}, "ground_state": {"method": "r²SCAN", "program": "dft", "energy_above_hull_meV_per_atom": 97, "magnetic_order": "ferromagnetic"}, "notes_on_the_results": {"notes": ["The plasma frequency is 3.05 eV along c, 2.71 along a and 1.98 along b, with a root mean square of 2.62.", "The resistivity times λ is 19.9 × 10⁻¹⁶ Ω m² along c, 23.2 along a and 38.2 along b, with a harmonic mean of 25.1.", "The mean plasma frequency is 1.98 eV for the majority spin and 1.71 eV for the minority spin, which add in squares. In these sums the two spins have 0.34 and 0.22 states per eV and atom, with root-mean-square velocities of 3.16 and 3.43 × 10⁵ m/s. With one relaxation time, the current's spin polarisation is 14%, in favour of the majority spin."]}, "run_times": {"this_property": ["r²SCAN single point with band energies, 8 runs (6 atoms, 768 k-points, spin-polarised): from 11 s (bands at 110 k-points) to 45 s (bands at 867 k-points) on 16 vCPUs, summing to 3.4 min.", "BoltzTraP2, band interpolation and Boltzmann transport, 4 runs (6 atoms, 11 bands): from 5 s (110 irreducible k-points) to 19 s (1,734 irreducible k-points) on 4 vCPUs (AMD EPYC), summing to 35 s.", "Together these used 56 vCPU-minutes."]}}